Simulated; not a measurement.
{"formula": "ScBe13", "space_group": "Fm-3c", "property": "electric field gradients and quadrupole couplings", "method": {"name": "r²SCAN", "program": "dft", "known_error": "In our tests on 74 crystals, 83 quadrupole couplings of various elements lay typically 10% from the measured ones, and within 25% four times in five, though small ones can be far off."}, "notes": ["The gradients are for atoms at rest. Vzz is the tensor's principal value of largest size. A coupling is the size of eQVzz/h, for the isotope's tabulated quadrupole moment Q (Stone, IAEA, INDC(NDS)-0833, 2021). A site's number counts its element's sites in the structure's order."], "caution": "Some of these results are doubtful; see the notes after them.", "values": {"sites": {"Sc": {"Vzz_1e21_V_per_m2": 0.0}, "Be1": {"Vzz_1e21_V_per_m2": 0.0}, "Be2": {"Vzz_1e21_V_per_m2": 0.13, "asymmetry": 0.99, "isotope": "9Be", "quadrupole_coupling_size_MHz": 0.172, "highest_NQR_line_MHz": 0.099}}}, "structure": {"cell": {"a": 10.03}, "sites": [["Sc", "8a", 0.25, 0.25, 0.25], ["Be", "8b", 0, 0, 0], ["Be", "96i", 0, 0.115, 0.1775]], "relaxed_in": "r²SCAN", "starting_structure": "a calculated one from the Materials Project"}, "ground_state": {"method": "r²SCAN", "program": "dft", "energy_above_hull_meV_per_atom": 0, "magnetic_order": "none"}, "notes_on_the_results": {"notes": ["At Be2, a coarser mesh of k-points changes the gradient by 7%.", "Where the asymmetry is near 1, Vzz's sign and axis say little."]}, "run_times": {"this_property": ["r²SCAN single point with electric field gradients (28 atoms, 432 k-points): 3 s on 16 vCPUs (AMD EPYC).", "r²SCAN single point with electric field gradients (28 atoms, 6×6×6 k-mesh): 5 s on 4 vCPUs (AMD EPYC).", "Together these used 68 vCPU-seconds."]}}